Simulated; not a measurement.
{"formula": "CrRuO4", "space_group": "I4_1md", "property": "optical response and colour of a metal", "method": {"name": "r²SCAN+U (U = 1 eV on Cr)", "program": "dft", "known_error": "In our tests on 21 metals, its reflectance near 633 nm missed the measured one by 4 percentage points in the median, but by 19 to 28 in copper, TiN and AuAl₂, and in an earlier test by 38 in VN."}, "notes": ["The spectrum is that of independent particles, without local fields or spin–orbit coupling. The free electrons' damping isn't calculated, but taken as 0.1 eV. The transitions between bands are smeared by 0.1 eV, and their lifetimes, which would smooth peaks and dips, are left out.", "A reflectance is a flat surface's at normal incidence, and the colour is that of its mirror reflection in daylight. They and ε are means over polarisations. The film is free-standing and has that mean ε, and the sunlight is AM1.5G. The sphere is far smaller than the wavelength, and a value for a range is a mean over photon energy. The dip is the lowest clear local minimum from 390 to 750 nm, and its place is only rough.", "These are the figures of the magnetic order that is given, and can change much with that order. The plasma energy and colour can be far off if the moments are false.", "The remaining notes are on the crystal's structure and ground state.", "r²SCAN+U can choose the wrong magnetic order, or give one to a crystal that really has none."], "caution": "Some of these results are doubtful; see the notes after them.", "values": {"unscreened_plasma_energy_of_free_electrons_eV": null, "polarisation_of_plasmon_and_onset": "none, as they are those of the mean ε", "lowest_plasmon_eV": null, "interband_onset_eV": 0.39, "reflectance_percent": {"450 nm": 22, "550 nm": 23, "633 nm": 31, "650 nm": 33}, "permittivity_at_633_nm": {"ε1": 3.0, "ε2": 7.0}, "dip_in_reflectance": {"wavelength_nm": 470, "reflectance_percent": 22}, "interband_ε2": {"0.5 eV": 1.4, "0.75 eV": 9.8, "1 eV": 12, "1.25 eV": 13, "1.5 eV": 11, "2 eV": 6.4, "3 eV": 3.9, "5 eV": 6.1}, "colour_CIELAB": {"L*": 56, "a*": 7, "b*": 4, "C*": 8}, "sunlight_absorbed_by_an_opaque_piece_percent": 67, "daylight_through_a_10_nm_film_percent": 61, "width_of_hyperbolic_range_eV": 0.0, "absorption_of_a_small_sphere_in_water_um2_per_um3": {"400 to 700 nm": 13, "700 to 1350 nm": 6.8}, "mean_interband_ε2_from_800_to_2500_nm": 10}, "structure": {"cell": {"a": 6.441, "c": 5.934}, "sites": [["Cr", "4a", 0, 0, 0], ["Ru", "4a", 0, 0, 0.4889], ["O", "8b", 0, 0.1996, 0.2519], ["O", "8b", 0, 0.1925, 0.7469]], "relaxed_in": "r²SCAN+U (U = 1 eV on Cr)", "starting_structure": "a calculated one from the Alexandria database"}, "ground_state": {"method": "r²SCAN+U", "program": "dft", "energy_above_hull_meV_per_atom": 0, "magnetic_order": "ferrimagnetic"}, "notes_on_the_results": {"notes": ["In this method it is a semimetal, whose few free carriers depend on how the Fermi level is smeared. Their plasma energy comes out about 0.3 eV (0.4 across c and 0.3 along c), which is too rough to count as a value, and the plasmon gets none either.", "Up to 8 eV, the mean ε₂ of the transitions between bands has local peaks of 13 at 1.2 eV, 6.5 at 4.0 eV and 8.5 at 6.7 eV. It first reaches 1 at 0.39 eV.", "At 633 nm, by axis, ε is 4.3 + 5.6i across c and 0.30 + 10i along c. Depending on the polarisation, it reflects 26% across c and 42% along c, a contrast of 16 points.", "Between 0.5 and 5 eV, a small sphere of it in water absorbs with its most prominent peak at 2.10 eV, where its cross-section for each volume is 16 μm² per μm³ and ε is 1.1 + 6.6i for the polarisation that absorbs most. By 5 eV that cross-section has risen further, to 30. The sphere's plasmon needs ε₁ near −3.5 and a small ε₂.", "The remaining notes are on the crystal's structure and ground state.", "The crystal comes out as a metal with its U, which suits insulators: a U favours moments, and an order of charges or orbitals that would open a gap can be missed.", "The ground state leaves out spin–orbit coupling, which is strong on Ru, and can change or remove the moments, and with them the order and any gap."]}, "run_times": {"this_property": ["r²SCAN+U single point with independent-particle optics (12 atoms, 9×9×9 k-mesh, 62 empty bands, k·p interpolation between the k-points, spin-polarised): 13 min on 16 vCPUs (AMD EPYC)."]}}